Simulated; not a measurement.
{"formula": "GaS", "space_group": "P-6m2", "property": "point defect", "of": {"defect": "Cl on S's site", "site": ["S", "2i", "2/3", "1/3", 0.1475]}, "method": {"name": "HSE06 supercell at one k-point, with the atoms held where r²SCAN+rVV10 left them after a search in PBEsol, and corrected for its size", "program": "VASP 6.6.1, with our DFT code for the band gap and the permittivities, and pydefect 0.10.1 for the correction"}, "notes": ["Charges from +1 to −1 were calculated, in a supercell of 56 atoms whose images lie 9.5 Å apart. There, at one mean-value k-point, away from Γ, VASP relaxed eleven defect structures with PBEsol, and then, with r²SCAN+rVV10, the best at each charge that the defect held. A relaxation stops, often at its first step in the second functional, once it is predicted to gain under 4 meV more in the first or 8 meV in the second, and that gain is counted. One that runs out of steps may have up to 50 meV left. The size correction (after Kumagai and Oba) uses a static permittivity of 5.4 to 9.5 by axis. Of two sites it is on the one that is lowest at a charge of +1, by 0.00 eV in PBEsol. Its other charges were started only there, and on another site its levels may differ.", "Only the nearest neighbours are listed, so longer bonds may be left out.", "The remaining notes are on the crystal's structure and ground state.", "The gap in r²SCAN+rVV10 is typically 20 to 30% too narrow, by our tests."], "caution": "Some of these results are doubtful; see the notes after them.", "values": {"host_band_gap_eV": 2.4, "stable_charges": [1, 0, -1], "transition_levels": [{"charges": "+1/0", "above_valence_band_eV": 1.7, "below_conduction_band_eV": 0.7}, {"charges": "0/-1", "above_valence_band_eV": 1.8, "below_conduction_band_eV": 0.6}]}, "structure": {"cell": {"a": 3.58, "c": 15.522}, "sites": [["Ga", "2g", 0, 0, 0.0785], ["Ga", "2h", "1/3", "2/3", 0.4215], ["S", "2g", 0, 0, 0.3525], ["S", "2i", "2/3", "1/3", 0.1475]], "relaxed_in": "r²SCAN+rVV10", "starting_structure": "a calculated one from the Alexandria database"}, "ground_state": {"method": "r²SCAN+rVV10", "program": "our DFT code", "energy_above_hull_meV_per_atom": 0, "magnetic_order": "none"}, "notes_on_the_results": {"notes": ["VASP then ran HSE06 on three of the defect's structures and on the perfect cell, with the atoms held. Those are the states that were stable in r²SCAN or might become so, and the hybrid hasn't tested any other charge. The valence-band top is the perfect cell's highest level, moved by r²SCAN's step from its k-point to the true top, and the gap of 2.4 eV is HSE06's by our DFT code.", "As the Fermi level rises through the gap, the defect's charge goes from +1 to 0, then −1. (+1/0) lies 1.70 eV above the valence-band top and 0.70 eV below the conduction-band bottom. (0/−1) lies 1.80 eV above the valence-band top and 0.60 eV below the conduction-band bottom.", "Counting from the valence-band top, the study from r²SCAN+rVV10's energies, in the same gap, has (+1/0) at 1.61 eV; (0/−1) at 1.69 eV.", "At a charge of +1, it has 3 Ga at 2.46 to 2.48 Å, where S had 3 Ga at 2.33 Å. At a charge of 0, with one unpaired electron and 34% of the atoms' spin on one Ga, it has 2 Ga at 2.38 to 2.41 Å, where S had 3 Ga at 2.33 Å (of which 1 Ga is now 3.10 Å away), and one Ga atom has moved 0.8 Å away from the defect's site. At a charge of −1, it has 1 Ga at 2.28 Å, where S had 3 Ga at 2.33 Å (of which 2 Ga are now 2.87 to 2.98 Å away), and lies 0.8 Å off the site.", "The charge 0 is stable by only 0.05 eV, which is within this method's error, so it may not be stable at all."], "on_the_method": {"known_error": "Twenty donors' levels were 0.13 eV from measured ones on average, but the eight deeper than 0.1 eV were 0.3 off and the worst 1.2."}}, "run_times": {"this_property": ["Our DFT code, r²SCAN single point, 2 runs (8 atoms): 7 s (98 k-points) and 10 s (363 k-points) on 4 vCPUs (AMD EPYC).", "Our DFT code, r²SCAN single point with band energies, 2 runs (8 atoms, 98 k-points): 8 s (bands at 12 k-points) and 11 s (bands at 53 k-points) on 4 vCPUs (AMD EPYC).", "Our DFT code, HSE06 single point with band energies (8 atoms, 98 k-points, bands at 3 k-points): 39 s on 16 vCPUs (AMD EPYC).", "Our DFT code, r²SCAN single point with band energies (8 atoms, 128 k-points, bands at 4 k-points): 9 s on 4 vCPUs (Intel Xeon).", "Our DFT code, r²SCAN DFPT Γ-point phonons, permittivity and Born charges with their ground state (8 atoms, 128 k-points, further k-points of its own for the field's response): 27 s on 16 vCPUs (AMD EPYC).", "pydefect, finite-size charge corrections, 12 runs: 2 s each on 4 vCPUs, summing to 24 s.", "Its runs, timed or not, include those on the perfect crystal, and the semilocal search for the defect's structures."]}}